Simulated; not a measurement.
{"formula": "Ge", "crystal": "Ge", "space_group": "Fd-3m", "property": "how much a point defect lowers the lattice thermal conductivity", "of": {"defect": "Bi on Ge's site", "site": "8a (0.125, 0.125, 0.125)", "charge": 1, "unpaired_electrons": 0, "guest's_distance_from_that_site_in_r²SCAN_Å": 0.0, "masses_amu": {"Bi": 209.0, "Ge": 72.6}, "1e20_per_cm3_as_percent_of_the_atoms": 0.23}, "series": ["Defects on Ge's site in Ge, at a charge of +1, as scatterers of heat", "Bi on Ge's site in Ge, at each charge, as a scatterer of heat", "Bi on Ge's site in different crystals, at a charge of +1, as a scatterer of heat"], "method": {"programs": "VASP 6.6.1 for the forces, phono3py 4.13 for three-phonon scattering and the Boltzmann equation, FourPhonon 1.3 for four-phonon scattering, and our own scripts for the sum over the three lowest branches, isotope scattering (by Tamura's formula), relaxations, force constants and T-matrix", "steps": ["The defect's spin and starting structure were taken from a separate search of ours in VASP, among several structures. By that search's energies in r²SCAN, set against HSE06's band edges, this is its stable charge for Fermi levels from 0 to 0.76 eV above the valence-band top, in a gap of 0.76 eV.", "It was relaxed in r²SCAN in supercells of 64 and 216 sites, and from r²SCAN's structure in HSE06 and in PBEsol in 64, each at that method's own lattice constants, in a uniform background charge. Since one k-point can distort a defect in the small supercell, r²SCAN relaxed it there with 4 symmetric ones, and the force that one alone then leaves was taken out of the other two methods' relaxations. Its distances and stretching constants are given for the large supercell in r²SCAN, and for the small one in the other two.", "In each of those, force constants were calculated for the guest and its first neighbours, and for any far-moved or spin-bearing atoms and their neighbours, by moves of ±0.02 Å, with symmetry used for equivalent atoms. In r²SCAN's small supercell that was done for the nearest 17 atoms, out to about the second neighbours, and every method takes the outer ones' part from there. HSE06 and PBEsol take the change from the small supercell to the large one from r²SCAN. Further out, to about 11 Å, the change in the force constants comes from the defect's strain and the pure crystal's third-order constants.", "Each phonon's rate of scattering is the T-matrix's, which holds to all orders for one defect in an endless crystal (after Mingo and others, 2010). It's averaged over the defect's orientations, multiplied by the concentration, and added to the phonon's other rates. A rate that is given for a frequency is a weighted mean over the phonons within about 12% of it, each scaled to it as the fourth power (or within about 20% and as the square, for the pure crystal's). So near a sharp resonance it can be far from the rate at that very frequency. Mass and bonds interfere, so their separate parts don't add up to the whole. A resonance here is a frequency at which one scattering channel's phase shift rises through an odd multiple of π/2, where that channel scatters as strongly as it can. It may be sharp or very broad, and is counted only if the shift goes on by at least 0.1π before it falls back. The shifts are found with the crystal's spectrum smoothed over about 0.2% of its highest frequency, so a resonance that needs a sharper feature of that spectrum, such as a flat band's edge, isn't counted. In 200 tests on coarser grids of frequencies and wavevectors, 96% gave the same result within 3%. In the others the lowest resonance moved by up to 60%, or was found on only one grid.", "The pure crystal was relaxed in each method, at 0 K and with no thermal expansion. HSE06's was relaxed in r²SCAN with the hybrid's change in the forces and stress added, as found in a supercell of 64 atoms.", "Its harmonic force constants come from moving each atom by ±0.02 Å, in r²SCAN in a supercell of 216 atoms. HSE06's and PBEsol's are those, plus the method's own difference from r²SCAN in 64 atoms. Each supercell has one k-point, away from Γ, and a cutoff of 420 eV. The host's Ge has its d shell in the PAW core.", "Its third- and fourth-order constants were fitted to the forces in small, randomly shaken supercells, in r²SCAN and in PBEsol. HSE06 has no fit of its own. It takes r²SCAN's, with the third order multiplied by 1.01, the ratio of the two methods' cubic forces in one shaken supercell.", "The conductivity is the lattice's alone, with three-phonon, four-phonon and natural isotope scattering, and is a mean over directions unless one is named. Relaxation times were summed over a mesh of 29,791 wavevectors, except in the three lowest branches, which our own script summed over 6,000 distinct ones that crowd towards Γ. There the three- and four-phonon rates are interpolated, with the three-phonon ones near Γ calculated on meshes two and four times as fine. For longer waves than were calculated, both are taken to fall as the square of the frequency. What the full solution of the Boltzmann equation adds to the relaxation times' result was taken from a mesh of 9,261 wavevectors, and the tunnelling between branches was added."], "known_error": "This method missed our pass mark against measurements at 300 K. For 11 impurities that give few free carriers, r²SCAN's added thermal resistivity is typically off by a factor of 1.6, either way, where the mark was 1.5. The worst three are off by 2.5 to 3, and the conductivity itself typically by 22%. Of 21 pairs of their samples that differ clearly, 15 are in the right order. A twelfth impurity gave no result. It's much worse for dopants that give free carriers. For five in Si, 3C-SiC and GaN, the measured added resistivity is typically four times r²SCAN's, and can be far more, probably because the carriers' own scattering is left out. So these values aren't those of a crystal with that many free carriers. The change in the force constants is cut off beyond the nearest atoms, in every method alike. Against r²SCAN's own forces for a frozen sound wave, on ten dopants, that put the bonds' part of the scattering off by about 10% in the middle of the acoustic band, and by a typical factor of 1.5 (2.7 at worst) at the lowest frequencies tested, either way. Against published calculations of 12 defects, r²SCAN's added resistivity is within 40% for nine. For three shallow dopants it's about two to four times smaller than theirs, which we haven't explained."}, "results": {"r²SCAN": {"mean_conductivity_at_300_K_without_free_carriers_W_per_m_K": {"pure": 57.9, "1e17 per cm³": 57.8, "1e18 per cm³": 56.8, "1e19 per cm³": 51.0, "1e20 per cm³": 34.1, "1e21 per cm³": 13.4}, "defects_per_cm3_that_lower_it_by": {"a tenth": 7.7e+18, "half": 1.7e+20}, "with_1e20_defects_per_cm3": {"fall_at_300_K_percent": 41, "added_thermal_resistivity_at_300_K_m_K_per_kW": 12, "conductivity_at_300_K_with_part_of_the_scattering_W_per_m_K": {"the change of mass alone": 36.0, "the change of the bonds alone": 49.9}, "other_conductivities_W_per_m_K": {"at 200 K": {"pure": 90.7, "with_defects": 46.9}, "at 400 K": {"pure": 42.4, "with_defects": 27.1}, "at 600 K": {"pure": 27.0, "with_defects": 19.2}, "with boundaries that limit free paths to 20 nm, at 300 K": {"pure": 8.64, "with_defects": 6.88}, "with boundaries that limit free paths to 100 nm, at 300 K": {"pure": 19.9, "with_defects": 13.0}, "with boundaries that limit free paths to 1000 nm, at 300 K": {"pure": 37.5, "with_defects": 20.8}}, "below_which_half_of_the_heat_is_carried_by_relaxation_times_at_300_K": {"frequency_THz": {"pure": 1.7}, "free_path_nm": {"pure": 270}}, "mean_scattering_rates_of_phonons_at_300_K_per_ns": {"0.5 THz": {"by_the_defects": 0.049, "by_their_mass_alone": 0.042, "by_their_bonds_alone": 0.0042, "in_the_pure_crystal": 0.72}, "1 THz": {"by_the_defects": 1.4, "by_their_mass_alone": 1.0, "by_their_bonds_alone": 0.082, "in_the_pure_crystal": 3.2}, "1.5 THz": {"by_the_defects": 62, "by_their_mass_alone": 16, "by_their_bonds_alone": 0.87, "in_the_pure_crystal": 8.7}, "2 THz": {"by_the_defects": 61, "by_their_mass_alone": 71, "by_their_bonds_alone": 18, "in_the_pure_crystal": 21}, "3 THz": {"by_the_defects": 37, "by_their_mass_alone": 25, "by_their_bonds_alone": 18, "in_the_pure_crystal": 58}, "4 THz": {"by_the_defects": 13, "by_their_mass_alone": 11, "by_their_bonds_alone": 3.2, "in_the_pure_crystal": 55}}}, "lowest_resonance": {"frequency_THz": 1.7}, "the_guest's_neighbours": [{"to": "4 Ge", "distance_Å": 2.7, "stretching_constant_eV_per_Å2": 6.3}], "Ge's_neighbours_in_the_pure_crystal": [{"to": "4 Ge", "distance_Å": 2.46, "stretching_constant_eV_per_Å2": 6.8}], "principal_stiffnesses_against_moving_that_atom_alone_eV_per_Å2": {"Bi": [10.9, 10.9, 10.9], "Ge in the pure crystal": [11.7, 11.7, 11.7]}}, "HSE06": {"mean_conductivity_at_300_K_without_free_carriers_W_per_m_K": {"pure": 63.6, "1e17 per cm³": 63.5, "1e18 per cm³": 62.4, "1e19 per cm³": 55.8, "1e20 per cm³": 37.0, "1e21 per cm³": 14.4}, "defects_per_cm3_that_lower_it_by": {"a tenth": 7.3e+18, "half": 1.6e+20}, "with_1e20_defects_per_cm3": {"fall_at_300_K_percent": 42, "added_thermal_resistivity_at_300_K_m_K_per_kW": 11, "conductivity_at_300_K_with_part_of_the_scattering_W_per_m_K": {"the change of mass alone": 39.0, "the change of the bonds alone": 55.2}, "other_conductivities_W_per_m_K": {"at 200 K": {"pure": 99.6, "with_defects": 50.8}, "at 400 K": {"pure": 46.5, "with_defects": 29.4}, "at 600 K": {"pure": 29.7, "with_defects": 20.9}, "with boundaries that limit free paths to 20 nm, at 300 K": {"pure": 8.86, "with_defects": 7.03}, "with boundaries that limit free paths to 100 nm, at 300 K": {"pure": 20.7, "with_defects": 13.4}, "with boundaries that limit free paths to 1000 nm, at 300 K": {"pure": 39.8, "with_defects": 21.7}}, "below_which_half_of_the_heat_is_carried_by_relaxation_times_at_300_K": {"frequency_THz": {"pure": 1.7}, "free_path_nm": {"pure": 320}}, "mean_scattering_rates_of_phonons_at_300_K_per_ns": {"0.5 THz": {"by_the_defects": 0.046, "by_their_mass_alone": 0.04, "by_their_bonds_alone": 0.0036, "in_the_pure_crystal": 0.64}, "1 THz": {"by_the_defects": 1.3, "by_their_mass_alone": 0.95, "by_their_bonds_alone": 0.07, "in_the_pure_crystal": 2.8}, "1.5 THz": {"by_the_defects": 49, "by_their_mass_alone": 14, "by_their_bonds_alone": 0.69, "in_the_pure_crystal": 8.0}, "2 THz": {"by_the_defects": 64, "by_their_mass_alone": 75, "by_their_bonds_alone": 15, "in_the_pure_crystal": 18}, "3 THz": {"by_the_defects": 36, "by_their_mass_alone": 25, "by_their_bonds_alone": 17, "in_the_pure_crystal": 58}, "4 THz": {"by_the_defects": 14, "by_their_mass_alone": 11, "by_their_bonds_alone": 4.9, "in_the_pure_crystal": 53}}}, "lowest_resonance": {"frequency_THz": 1.7}, "the_guest's_neighbours": [{"to": "4 Ge", "distance_Å": 2.68, "stretching_constant_eV_per_Å2": 6.8}], "Ge's_neighbours_in_the_pure_crystal": [{"to": "4 Ge", "distance_Å": 2.46, "stretching_constant_eV_per_Å2": 7.2}], "principal_stiffnesses_against_moving_that_atom_alone_eV_per_Å2": {"Bi": [11.3, 11.3, 11.3], "Ge in the pure crystal": [12.1, 12.1, 12.1]}}, "PBEsol": {"mean_conductivity_at_300_K_without_free_carriers_W_per_m_K": {"pure": 48.4, "1e17 per cm³": 48.3, "1e18 per cm³": 47.6, "1e19 per cm³": 43.1, "1e20 per cm³": 29.7, "1e21 per cm³": 12.3}, "defects_per_cm3_that_lower_it_by": {"a tenth": 8.7e+18, "half": 2e+20}, "with_1e20_defects_per_cm3": {"fall_at_300_K_percent": 39, "added_thermal_resistivity_at_300_K_m_K_per_kW": 13, "conductivity_at_300_K_with_part_of_the_scattering_W_per_m_K": {"the change of mass alone": 31.4, "the change of the bonds alone": 42.2}, "other_conductivities_W_per_m_K": {"at 200 K": {"pure": 77.1, "with_defects": 41.4}, "at 400 K": {"pure": 35.0, "with_defects": 23.3}, "at 600 K": {"pure": 21.8, "with_defects": 16.0}, "with boundaries that limit free paths to 20 nm, at 300 K": {"pure": 7.3, "with_defects": 5.96}, "with boundaries that limit free paths to 100 nm, at 300 K": {"pure": 16.0, "with_defects": 11.0}, "with boundaries that limit free paths to 1000 nm, at 300 K": {"pure": 30.3, "with_defects": 17.7}}, "below_which_half_of_the_heat_is_carried_by_relaxation_times_at_300_K": {"frequency_THz": {"pure": 1.4}, "free_path_nm": {"pure": 370}}, "mean_scattering_rates_of_phonons_at_300_K_per_ns": {"0.5 THz": {"by_the_defects": 0.065, "by_their_mass_alone": 0.055, "by_their_bonds_alone": 0.0053, "in_the_pure_crystal": 0.77}, "1 THz": {"by_the_defects": 2.5, "by_their_mass_alone": 1.5, "by_their_bonds_alone": 0.11, "in_the_pure_crystal": 3.5}, "1.5 THz": {"by_the_defects": 140, "by_their_mass_alone": 47, "by_their_bonds_alone": 2.4, "in_the_pure_crystal": 12}, "2 THz": {"by_the_defects": 40, "by_their_mass_alone": 43, "by_their_bonds_alone": 32, "in_the_pure_crystal": 34}, "3 THz": {"by_the_defects": 36, "by_their_mass_alone": 22, "by_their_bonds_alone": 21, "in_the_pure_crystal": 80}, "4 THz": {"by_the_defects": 18, "by_their_mass_alone": 18, "by_their_bonds_alone": 0.61, "in_the_pure_crystal": 99}}}, "lowest_resonance": {"frequency_THz": 1.5}, "the_guest's_neighbours": [{"to": "4 Ge", "distance_Å": 2.7, "stretching_constant_eV_per_Å2": 6.2}], "Ge's_neighbours_in_the_pure_crystal": [{"to": "4 Ge", "distance_Å": 2.47, "stretching_constant_eV_per_Å2": 6.6}], "principal_stiffnesses_against_moving_that_atom_alone_eV_per_Å2": {"Bi": [10.0, 10.0, 10.0], "Ge in the pure crystal": [10.9, 10.9, 10.9]}}}, "agreement": "At 300 K, 1e20 of these defects per cm³ lower the mean conductivity by 41% in r²SCAN, 42% in HSE06 and 39% in PBEsol. So the methods agree closely on the added resistivity, whose largest value is 1.16 times the smallest. Beside that of the Ge that it replaces, the guest's mean stiffness is 7% lower in r²SCAN, 7% lower in HSE06 and 8% lower in PBEsol. In every method the change of mass alone scatters more than that of the bonds. The lowest resonance is at 1.7 THz in r²SCAN, 1.7 THz in HSE06 and 1.5 THz in PBEsol.", "structure": {"host": {"cell_in_Å": {"r²SCAN": {"a": 5.68}, "HSE06": {"a": 5.675}, "PBEsol": {"a": 5.701}}, "sites_in_r²SCAN": [["Ge", "8a", 0.125, 0.125, 0.125]], "origin_choice": 2, "starting_structure": "a measured one from the Crystallography Open Database"}, "the_guest's_place_in_r²SCAN_as_fractions_of_the_cell": [0.125, 0.125, 0.125], "nearby_atoms_in_r²SCAN_in_Å_from_the_guest_with_x_along_a_and_y_in_the_plane_of_a_and_b": [["Bi", 0.0, 0.0, 0.0], ["Ge", 1.56, -1.56, 1.56], ["Ge", 1.56, 1.56, -1.56], ["Ge", -1.56, 1.56, 1.56], ["Ge", -1.56, -1.56, -1.56], ["Ge", 0.02, 2.88, 2.88], ["Ge", 0.02, -2.88, -2.88], ["Ge", -2.88, -2.88, 0.02], ["Ge", -2.88, -0.02, 2.88], ["Ge", 2.88, 2.88, 0.02], ["Ge", 2.88, -0.02, -2.88], ["Ge", -0.02, 2.88, -2.88], ["Ge", -2.88, 0.02, -2.88], ["Ge", -2.88, 2.88, -0.02], ["Ge", -0.02, -2.88, 2.88], ["Ge", 2.88, -2.88, -0.02], ["Ge", 2.88, 0.02, 2.88]]}, "notes": {"on all the methods": ["These values are for this defect alone, spread at random, with no clusters or precipitates. The higher concentrations may be far more than the crystal can dissolve.", "A charged defect comes with free carriers or with other defects that balance its charge, and their own scattering is left out, as is any heat that carriers conduct. For a shallow dopant, the free carriers can scatter more than the dopant does.", "Spin–orbit coupling is left out.", "In r²SCAN, the added resistivity at 1e20 per cm³ changes by 2.1% without the finest mesh of wavevectors, by relaxation times, and by under 0.1% if the second neighbours' own force constants come from the strain alone.", "The pure crystal's band gap closes, or nearly so, at Γ in PBEsol. The supercells' k-points avoid Γ, and have a gap.", "The pure crystal's own force constants and scattering rates were calculated once beforehand, in 178 core-hours, which the runs below leave out.", "VASP prints its BRMIX warning once in a charged cell's first, rough run, since that starts from neutral atoms' density. That one is harmless."], "on r²SCAN": ["Left free, it lost some of the symmetry of r²SCAN's structure in the small supercell, but gained under 1 meV by that. The single k-point lacks that symmetry too and is the likely cause, so it was relaxed again with the symmetry held, and that is the structure used."]}, "run_times": ["r²SCAN relaxation in VASP, 3 runs (64 to 216 atoms): 394 to 776 s each on 32 vCPUs (AMD EPYC, Intel Xeon).", "r²SCAN relaxation in VASP (64 atoms): 78 s on 16 vCPUs (Intel Xeon).", "r²SCAN force constants in VASP (64 atoms): 888 s on 16 vCPUs (AMD EPYC).", "the change in the force constants, and the supercell's stability, 4 runs: 2 s each on 4 vCPUs (AMD EPYC, Intel Xeon).", "r²SCAN force constants in VASP, 2 runs (216 atoms): 1,322 to 1,348 s each on 32 vCPUs (AMD EPYC).", "the T-matrix, and the Boltzmann equation in phono3py, 3 runs: 271 to 274 s each on 16 vCPUs (AMD EPYC, Intel Xeon).", "the scattering's phase shifts, for any resonances, 3 runs: 69 to 111 s each on 16 vCPUs (AMD EPYC, Intel Xeon).", "HSE06 relaxation in VASP (64 atoms): 414 s on 16 vCPUs (Intel Xeon).", "HSE06 force constants in VASP (64 atoms): 953 s on 16 vCPUs (AMD EPYC).", "PBEsol relaxation in VASP (64 atoms): 51 s on 16 vCPUs (AMD EPYC).", "PBEsol force constants in VASP (64 atoms): 162 s on 16 vCPUs (AMD EPYC)."]}